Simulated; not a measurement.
{"material": "amorphous SiO₂/largely crystalline HfO₂ with an oxide layer of 50% B and 50% Ca, at 10.9×10¹⁴ cations/cm²", "family": "thinner and thicker dipole layers between amorphous silica and largely crystalline hafnia", "design": {"dopant": "B", "codopant": "Ca", "share": 50, "cations": 12}, "added_cations_1e14_per_cm2": {"B": 5.44, "Ca": 5.44}, "method": "Learned potentials made this structure. NEP89 quenched the two films, and PET-MAD relaxed them, and then, with every mass set to 25 u, melted the middle of the stack at 5000 K, held it at 3200 K for 4.5 ps, cooled it to 1400 K in 9 ps and then to 100 K, and relaxed it. r²SCAN at 500 eV (PAW, Γ point, dipole correction) then relaxed it for up to 12 steps, towards 0.12 eV/Å. Atoms tagged 0 stayed where the potentials put them, and those tagged 2 moved as one body. The undoped stacks' and crystalline oxides' values were calculated beforehand in the DFT code, with the same PAW files. A threshold shift is the vacuum step of a blank, which is the same stack with a layer of HfO₂, less this stack's. The blank's layer has as many cations as this one. What HSE06 adds to the blank is taken from a blank with eight. No cell was tested for whether bonds still join the silica to the hafnia.", "check_against_measurements": "At this dose the method failed its check. With La, Al and Y, mean shifts from the blank were 0.37 V off, where predicting no shift gives 0.29, though the three came out in the measured order. From the stack with no layer, which wasn't the check's zero, they were 0.20 V off. The measured values were interpolated or scaled from other doses, and the other elements and quantities are unchecked at this one. No measured shift was compared for B. No measured shift was compared for Ca.", "limits": "There is no silicon channel, gate metal or fixed charge, and the layer was put at the interface by hand. The potentials have no explicit long-range electrostatics. PET-MAD's energies favour large dipoles more than r²SCAN's do, so it probably exaggerates differences between layers. The slab's free faces can set its gap. The melt's height is fixed by an assumed volume for each oxide, which the added thickness mostly repeats.", "note": "This is one small glass. Its step scatters from glass to glass by 0.6 to 1.2 V, depending on the layer, so only the mean of many is a prediction. A state's shares are as the DFT code divides it among the atoms, and another division would give other shares.", "zero_of_the_shifts": "The blank only adds HfO₂ to HfO₂, which should shift nothing, yet its vacuum step lies 0.41 ± 0.05 V from that of the stack with no layer, for an unknown cause. So the zero of these shifts is unsure by about that much, and those from the blank were mostly more negative than the measured ones.", "threshold_shift_of_all_cells_V": {"mean": -0.853, "standard_error": 0.074, "cells": 128, "mean_from_the_stack_with_no_layer": -0.443}, "r2SCAN": {"vacuum_step_hafnia_less_silica_eV": -0.463, "slab_gap_eV": 4.337, "highest_filled_state_shares": {"Si": 0.01, "O": 0.94, "Hf": 0.01, "Ca": 0.01, "B": 0.03}, "lowest_empty_state_shares": {"Si": 0.0, "O": 0.4, "Hf": 0.6, "Ca": 0.0, "B": 0.0}, "threshold_shift_V": -0.583, "largest_force_left_eV_per_angstrom": 0.393, "dopants": {"B": {"effective_coordination_number": 2.87, "oxygen_bond_angstrom": 1.375, "share_of_its_oxygens_on_Si": 0.22, "share_of_its_oxygens_on_Hf": 0.5}, "Ca": {"effective_coordination_number": 5.17, "oxygen_bond_angstrom": 2.412, "share_of_its_oxygens_on_Si": 0.42, "share_of_its_oxygens_on_Hf": 0.38}}, "Si_O_Si_bridges": 44, "oxygens_on_one_Si": 8, "O_O_bonds": 0}, "structure_from_the_learned_potentials": {"cell_angstrom": [10.5, 10.5, 30.0], "elements": "Si O O Si Si Si Si O O Si Si O Si O O O O O O Si O O Si O O O O Si O Si O Si O O O O O O Si O O O Si O Si O Si Si O Si O Si Si O O Si O O O O O O O Si O Si O O O O O O O O O Hf Hf Hf O O O Hf O Hf O Hf O Hf Hf Hf O O O Hf O O Hf Hf O O Hf Hf O O O Hf O O Hf O O Hf O O O O O Hf Hf O O Hf O O Hf O O Hf Hf O O O O O O O O O O O Hf O O O O Ca O O B O O B Ca O Ca O B Ca O O O O B O O O B Ca Ca O B", "tags": "000110000011010101110110011001011111011101001111100011011110010010101010121212222212222122112112112121211122111211212122112212222111211211211122111111111111111111111111111", "positions_angstrom": [[0.76, 0.581, 6.111], [4.452, 4.374, 8.277], [8.65, 3.185, 7.0], [6.23, 3.659, 14.311], [9.652, 4.353, 10.797], [4.683, 7.5, 6.811], [5.706, 1.906, 6.204], [0.191, 9.733, 6.818], [2.17, 0.05, 5.459], [8.631, 1.666, 6.411], [6.318, 7.152, 10.836], [4.831, 6.715, 10.388], [9.533, 9.768, 7.96], [8.516, 7.236, 13.453], [4.379, 6.017, 6.198], [0.766, 4.212, 11.172], [1.183, 1.844, 7.036], [1.679, 10.214, 11.534], [8.633, 3.176, 11.304], [9.717, 0.677, 13.724], [5.341, 3.475, 5.939], [5.661, 10.239, 9.623], [7.701, 2.208, 12.271], [3.704, 10.429, 7.714], [3.813, 7.754, 8.166], [4.44, 10.442, 11.942], [9.309, 5.806, 11.426], [9.352, 4.511, 7.604], [2.787, 3.875, 6.3], [2.191, 5.023, 11.134], [4.206, 8.718, 5.82], [7.105, 6.409, 13.591], [10.196, 9.885, 9.528], [6.096, 7.311, 14.408], [0.569, 1.442, 14.392], [9.22, 10.011, 14.622], [7.197, 1.58, 5.661], [6.445, 8.679, 11.43], [3.59, 3.38, 9.329], [7.032, 0.845, 11.612], [8.646, 0.603, 7.654], [3.438, 4.017, 10.823], [1.56, 3.396, 7.248], [2.054, 3.38, 8.793], [3.52, 7.343, 9.709], [4.67, 4.041, 14.569], [9.784, 6.961, 12.48], [3.094, 9.422, 11.847], [3.231, 8.754, 10.364], [7.62, 7.162, 7.959], [9.89, 1.242, 5.418], [4.726, 0.668, 8.744], [5.911, 10.214, 11.241], [6.747, 2.618, 15.458], [8.622, 8.436, 7.956], [0.136, 9.782, 11.135], [7.238, 6.912, 9.519], [3.994, 1.838, 9.629], [6.383, 2.992, 12.821], [9.582, 4.357, 9.2], [0.354, 4.46, 6.969], [10.308, 8.252, 11.66], [4.675, 0.869, 5.484], [4.265, 4.461, 6.653], [9.853, 0.32, 12.107], [3.661, 10.243, 6.089], [2.304, 6.278, 10.099], [8.454, 5.859, 7.375], [2.438, 5.321, 12.745], [5.608, 1.663, 7.821], [8.668, 1.955, 13.563], [6.298, 7.531, 7.072], [7.59, 5.14, 20.76], [6.529, 1.601, 24.58], [7.211, 3.335, 18.973], [5.091, 1.6, 23.054], [6.064, 1.62, 19.193], [10.346, 5.095, 23.05], [6.203, 10.349, 22.767], [8.974, 5.094, 24.518], [3.677, 6.855, 22.574], [10.341, 1.599, 23.051], [7.349, 6.782, 18.818], [5.088, 8.601, 23.06], [3.675, 10.353, 22.572], [7.676, 10.348, 24.152], [8.935, 3.34, 22.566], [3.39, 6.785, 20.487], [7.679, 6.848, 24.152], [7.68, 3.345, 24.15], [6.01, 0.256, 15.579], [2.226, 5.081, 20.693], [3.718, 8.605, 24.532], [0.772, 4.956, 19.11], [1.916, 8.241, 17.248], [8.929, 6.85, 22.567], [3.382, 10.372, 20.419], [8.69, 10.37, 20.423], [1.277, 8.6, 24.579], [7.551, 1.584, 20.723], [2.426, 6.85, 24.156], [8.647, 3.306, 20.462], [6.212, 3.348, 22.759], [10.085, 1.568, 20.841], [9.979, 3.293, 18.942], [3.334, 3.367, 20.464], [0.962, 3.347, 22.759], [6.535, 5.096, 24.58], [0.796, 1.635, 19.028], [10.088, 5.175, 20.803], [10.08, 7.022, 18.747], [2.428, 3.348, 24.153], [4.871, 6.864, 19.223], [2.093, 0.009, 18.686], [0.955, 6.85, 22.766], [4.771, 8.701, 20.96], [0.953, 10.351, 22.766], [8.751, 6.898, 20.448], [2.424, 10.351, 24.156], [8.97, 8.6, 24.522], [10.38, 5.327, 17.191], [6.049, 8.673, 19.293], [3.719, 1.6, 24.528], [3.684, 3.346, 22.57], [6.092, 5.053, 19.393], [6.204, 6.851, 22.768], [1.282, 5.097, 24.579], [10.34, 8.6, 23.052], [5.095, 5.097, 23.055], [10.099, 8.568, 20.843], [5.38, 1.826, 17.208], [7.558, 8.577, 20.67], [8.926, 10.35, 22.565], [4.689, 3.535, 18.996], [4.794, 1.581, 20.83], [6.53, 8.599, 24.582], [2.24, 1.619, 20.593], [10.052, 10.354, 18.875], [1.277, 1.603, 24.58], [7.222, 10.401, 18.915], [0.87, 8.803, 18.951], [3.115, 6.298, 16.354], [3.723, 5.099, 24.524], [8.969, 1.594, 24.525], [7.294, 4.923, 14.298], [2.851, 2.807, 13.713], [2.609, 1.498, 15.591], [3.09, 8.439, 13.072], [6.085, 1.5, 16.046], [6.621, 6.135, 12.049], [8.933, 7.214, 16.572], [2.456, 6.971, 17.309], [4.146, 4.214, 16.854], [0.527, 1.802, 16.791], [9.851, 3.609, 15.764], [6.177, 8.054, 17.251], [9.728, 6.548, 17.348], [3.879, 10.47, 16.759], [4.773, 5.07, 20.996], [1.195, 4.252, 14.459], [4.714, 10.253, 18.899], [6.088, 5.548, 17.282], [1.241, 1.501, 15.667], [2.264, 6.376, 18.599], [2.277, 8.555, 20.377], [0.397, 6.3, 13.46], [1.272, 5.269, 13.608], [7.591, 8.857, 15.514], [3.914, 6.806, 14.261], [2.024, 3.375, 18.74], [6.567, 6.786, 17.572]]}, "structure_after_r2SCAN": {"cell_angstrom": [10.5, 10.5, 30.0], "elements": "Si O O Si Si Si Si O O Si Si O Si O O O O O O Si O O Si O O O O Si O Si O Si O O O O O O Si O O O Si O Si O Si Si O Si O Si Si O O Si O O O O O O O Si O Si O O O O O O O O O Hf Hf Hf O O O Hf O Hf O Hf O Hf Hf Hf O O O Hf O O Hf Hf O O Hf Hf O O O Hf O O Hf O O Hf O O O O O Hf Hf O O Hf O O Hf O O Hf Hf O O O O O O O O O O O Hf O O O O Ca O O B O O B Ca O Ca O B Ca O O O O B O O O B Ca Ca O B", "tags": "000110000011010101110110011001011111011101001111100011011110010010101010121212222212222122112112112121211122111211212122112212222111211211211122111111111111111111111111111", "positions_angstrom": [[0.76, 0.581, 6.111], [4.452, 4.374, 8.277], [8.65, 3.185, 7.0], [6.015, 3.831, 14.037], [9.678, 4.327, 10.782], [4.683, 7.5, 6.811], [5.706, 1.906, 6.204], [0.191, 9.733, 6.818], [2.17, 0.05, 5.459], [8.631, 1.666, 6.411], [6.296, 7.14, 10.792], [4.813, 6.677, 10.351], [9.533, 9.768, 7.96], [8.474, 7.347, 13.231], [4.379, 6.017, 6.198], [0.792, 4.112, 11.137], [1.183, 1.844, 7.036], [1.655, 10.291, 11.489], [8.636, 3.17, 11.236], [9.6, 0.665, 13.51], [5.341, 3.475, 5.939], [5.634, 10.187, 9.577], [7.604, 2.264, 12.15], [3.704, 10.429, 7.714], [3.813, 7.754, 8.166], [4.396, 10.479, 11.859], [9.418, 5.793, 11.394], [9.352, 4.511, 7.604], [2.787, 3.875, 6.3], [2.148, 5.047, 11.072], [4.206, 8.718, 5.82], [7.082, 6.522, 13.457], [10.248, 9.869, 9.462], [5.972, 7.499, 13.995], [0.556, 1.37, 13.892], [9.109, 10.068, 14.49], [7.197, 1.58, 5.661], [6.396, 8.674, 11.383], [3.59, 3.386, 9.333], [6.951, 0.88, 11.531], [8.646, 0.603, 7.654], [3.404, 4.011, 10.838], [1.56, 3.396, 7.248], [2.054, 3.38, 8.793], [3.496, 7.315, 9.699], [4.44, 4.136, 14.174], [9.814, 6.994, 12.426], [3.044, 9.482, 11.908], [3.154, 8.627, 10.516], [7.62, 7.162, 7.959], [9.89, 1.242, 5.418], [4.726, 0.668, 8.744], [5.867, 10.206, 11.196], [6.552, 2.754, 15.149], [8.622, 8.436, 7.956], [0.147, 9.77, 11.061], [7.232, 6.92, 9.495], [4.003, 1.844, 9.633], [6.32, 3.152, 12.57], [9.582, 4.357, 9.2], [0.354, 4.46, 6.969], [10.429, 8.228, 11.581], [4.675, 0.869, 5.484], [4.265, 4.461, 6.653], [9.695, 0.254, 11.917], [3.661, 10.243, 6.089], [2.279, 6.215, 9.947], [8.454, 5.859, 7.375], [2.324, 5.507, 12.631], [5.608, 1.663, 7.821], [8.541, 1.953, 13.449], [6.298, 7.531, 7.072], [6.844, 5.481, 19.916], [5.793, 1.925, 23.838], [6.472, 3.652, 18.214], [4.355, 1.924, 22.312], [5.357, 1.912, 18.489], [9.611, 5.419, 22.308], [5.468, 10.673, 22.025], [8.238, 5.418, 23.776], [2.942, 7.179, 21.832], [9.605, 1.923, 22.309], [6.535, 7.215, 18.096], [4.353, 8.925, 22.318], [2.94, 10.677, 21.83], [6.941, 10.672, 23.41], [8.2, 3.664, 21.824], [2.64, 7.111, 19.777], [6.943, 7.172, 23.41], [6.944, 3.669, 23.408], [5.647, 0.503, 14.853], [1.506, 5.384, 19.966], [2.982, 8.929, 23.79], [0.045, 5.251, 18.417], [1.48, 8.614, 16.524], [8.193, 7.174, 21.825], [2.66, 10.697, 19.7], [7.992, 10.665, 19.682], [0.541, 8.924, 23.837], [6.84, 1.903, 19.971], [1.691, 7.174, 23.414], [7.905, 3.637, 19.693], [5.476, 3.672, 22.017], [9.355, 1.906, 20.104], [9.231, 3.57, 18.121], [2.642, 3.689, 19.734], [0.227, 3.671, 22.017], [5.799, 5.42, 23.838], [0.096, 1.892, 18.358], [9.342, 5.463, 20.05], [9.225, 7.416, 17.983], [1.692, 3.672, 23.411], [4.047, 7.195, 18.445], [1.364, 0.289, 18.04], [0.22, 7.174, 22.024], [4.043, 9.006, 20.237], [0.218, 10.675, 22.024], [7.987, 7.247, 19.71], [1.688, 10.675, 23.414], [8.234, 8.924, 23.78], [9.667, 5.656, 16.527], [5.307, 8.982, 18.614], [2.984, 1.924, 23.786], [2.949, 3.67, 21.828], [5.323, 5.377, 18.54], [5.468, 7.175, 22.026], [0.547, 5.421, 23.837], [9.605, 8.924, 22.31], [4.36, 5.421, 22.313], [9.375, 8.876, 20.113], [4.817, 1.95, 16.504], [6.819, 8.901, 19.992], [8.19, 10.674, 21.823], [3.954, 3.808, 18.205], [4.068, 1.913, 20.107], [5.794, 8.923, 23.84], [1.524, 1.959, 19.883], [9.359, 10.638, 18.16], [0.541, 1.927, 23.838], [6.521, 10.678, 18.195], [0.24, 9.069, 18.218], [2.401, 6.396, 15.939], [2.987, 5.423, 23.782], [8.234, 1.918, 23.783], [7.164, 5.034, 14.198], [2.632, 2.782, 13.184], [2.309, 1.871, 15.317], [3.043, 8.746, 13.303], [5.697, 1.672, 15.484], [6.69, 6.084, 11.922], [7.988, 7.303, 15.9], [1.785, 7.29, 16.701], [2.954, 3.996, 16.169], [0.026, 2.043, 16.155], [9.027, 3.71, 15.514], [5.353, 8.463, 16.494], [8.911, 6.807, 16.68], [3.504, 10.405, 15.913], [4.063, 5.378, 20.218], [1.175, 4.233, 14.302], [3.99, 10.557, 18.186], [5.379, 5.978, 16.474], [0.945, 1.744, 15.196], [1.306, 6.898, 18.014], [1.552, 8.897, 19.732], [0.307, 6.358, 13.533], [1.215, 5.345, 13.575], [7.149, 9.229, 15.015], [3.881, 6.905, 14.328], [1.307, 3.708, 18.016], [5.848, 7.204, 16.797]]}, "run_times": ["melt and quench of 2 cells with the learned potential PET-MAD, 64 runs (171 atoms): 2,069 to 6,524 s each on 4 vCPUs (AMD EPYC, Intel Xeon).", "r²SCAN relaxation, 128 runs (171 atoms): 123 to 849 s each on 16 vCPUs (AMD EPYC, Intel Xeon).", "HSE06 single point, 4 runs (171 atoms): 473 to 707 s each on 16 vCPUs (AMD EPYC)."]}